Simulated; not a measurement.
{"step": "Al(CH3CH(CH2)CH3)(CH2CHCH2)* → Al(CH3CH(CH2)CH3)* + CH2CHCH2*", "abbreviations": {"CH3CH(CH2)CH3": "isobutyl, C4H9"}, "face": "IrAl(110)", "about": "Part of a network of reactions for the thermal atomic layer deposition of IrAl on itself. The slab was cut from the crystal at rev-vdW-DF2's lattice (a = 3.006 Å), and is 6.5 Å thick, with its lowest 50% of atoms held and Al and Ir outermost. In rev-vdW-DF2 it had the lowest surface energy, by only 1 to 3%, of 8 endings of 5 low-index faces that aren't polar, each in its smallest cell, at chemical potentials midway between those of the film's equilibria with its two neighbouring solids. In rev-vdW-DF2's tests of this slab with Cl, CO and an adatom, a finer k-mesh than the energies' moved an energy of adsorption by up to 0.04 eV (2.2%), a wider cell (where the site was the same) by 0.02 eV (1.0%), and more held layers by 0.08 eV (4.1%), where the percentages are of those energies' mean size.", "method": "Plane-wave PAW DFT in our DFT code. rev-vdW-DF2 made the structures and vibrations, from starts that learned potentials proposed, and r²SCAN+rVV10, optB88-vdW and RPBE are single points on those structures. optB88-vdW is close kin to rev-vdW-DF2, so their agreement shows little, and RPBE has no dispersion, so it binds large fragments too weakly. A star marks what is adsorbed. Each fragment is alone in its cell on a clean face, where a film that grows is crowded and rough. Energies are electronic, with no zero-point energy unless they say so. The slab is Al32Ir32, with its lowest 32 atoms held, in a cell of 1.02 nm² by 27.5 Å, with a dipole correction. Its k-mesh is 2×2 shifted for structures and 3×3 for energies, which are extrapolated from a Gaussian smearing of 0.2 eV. Each energy had a search for lower electronic states. rev-vdW-DF2's also tested for a magnet, and the other methods have spin only where it found one. Wavenumbers are with the slab held still, so by the reduced mass the stretch of a bond to one of its atoms is too low, by up to about half where that atom is much the lighter. Reactants and products are each at their lowest found, and apart, from runs that aren't among those timed here. Atoms count as bonded within 1.22 times the sum of their covalent radii plus 0.1 Å, and hollows of different stacking aren't told apart.", "search": "The learned potential PET-MAD began 32 scans, and refined the lowest, which it also tried at 24 other places. Another learned potential climbed from 32 copies of the lowest tops. DFT tried 4 of the lowest paths, and a lower one may exist. Moves between sites and conformers are taken to be faster than the step. One calculator jumped between all these structures, which is the likely cause of any warning on its trajectory's energy.", "known_errors": ["Against 15 barriers of small molecules on Ru, Rh, Ir and NiAl, derived from measurements (three are those of functionals that match molecular beams, one of them RPBE), the mean absolute error was 0.41 eV (46% of the mean size) in rev-vdW-DF2, 0.50 (55%) in r²SCAN+rVV10, 0.35 (39%) in optB88-vdW and 0.16 (18%) in RPBE. On average rev-vdW-DF2 put the 7 from the gas 0.56 eV (77%) too low, the 5 splittings on the surface 0.29 eV (31%) too low and the 3 recombinations 0.28 eV (22%) too high. In rev-vdW-DF2, 29 differences between them of over 0.2 eV (0.87 on average) were 58% off, and 86% had the right sign. So rev-vdW-DF2 missed our pass mark (0.2 eV and 25%, with differences under 50% off and 85% right in sign). RPBE met it. Trends between faces are barely tested. No measured case had a halogen, a precursor or a large ligand, or was on Mo or a silicide.", "In all 26 whole reactions that were checked against tabulated enthalpies (of metal halides, carbonyls and RuO₄), all four methods put the way from the gaseous precursor to the film too far uphill, by a mean 1.6 to 1.9 eV a molecule (47% to 57% of the mean size). Their spread doesn't show this error, and how it's shared among the steps is unknown.", "A random 162 steps were searched again on PET-MAD alone, about three times as hard and from another seed. In rev-vdW-DF2 its top was over 0.1 eV lower (about 14% of a typical barrier) in 24, and that much higher in 11. Only 10 of the lower ones were converged saddles that lead to the products, and those were at most 0.5 eV lower.", "As a test of the program alone, VASP made r²SCAN+rVV10 single points on the same structures for 1099 steps of smaller fragments without spin. Its barriers differed from our DFT code's by a mean 0.004 eV (0.6% of their mean size), and by at most 0.03."], "outcome": "The top is a saddle that was converged on DFT's forces, with a negative curvature along its mode. DFT relaxations from its two sides gave the structures before and after it. Those could stop at 0.05 eV/Å, so either may be a shelf and no true minimum.", "top_above_the_reactants_eV": {"rev-vdW-DF2": 0.28, "r²SCAN+rVV10": 0.25, "optB88-vdW": 0.29, "RPBE": 0.27, "range": "0.04 eV, 15% of their mean size (0.04 eV without RPBE)"}, "reaction_energy_eV": {"rev-vdW-DF2": -0.52, "r²SCAN+rVV10": -0.55, "optB88-vdW": -0.47, "RPBE": -0.72, "range": "0.25 eV, 44% of their mean size (0.08 eV without RPBE)", "signs": "agree"}, "rates": {"about": "By transition-state theory, at kT/h over the highest in free energy of the top and the two sides, with no tunnelling, diffusion or count of equivalent paths. Where two fragments meet, a constant is per site, and is to be multiplied by both coverages. The adsorbate's atoms vibrate harmonically on a rigid slab, with imaginary modes and those under 50 cm⁻¹ raised to that, which understates the entropy of what is loosely bound.", "°C": [200, 300, 400], "forward": {"rev-vdW-DF2_zero_point_change_to_the_top_eV": -0.01, "rev-vdW-DF2_prefactor_over_the_top_at_300_°C_per_s": "4.6e+12", "log10_rate_constant_per_s": {"rev-vdW-DF2": [9.8, 10.3, 10.7], "r²SCAN+rVV10": [10.0, 10.5, 10.9], "optB88-vdW": [9.6, 10.2, 10.6], "RPBE": [9.9, 10.4, 10.7], "range": [0.4, 0.3, 0.3], "range_without_RPBE": [0.4, 0.3, 0.3]}}, "backward": {"rev-vdW-DF2_zero_point_change_to_the_top_eV": -0.05, "rev-vdW-DF2_prefactor_over_the_top_at_300_°C_per_s": "1.7e+12", "log10_rate_constant_per_s": {"rev-vdW-DF2": [4.2, 5.6, 6.6], "r²SCAN+rVV10": [4.2, 5.6, 6.6], "optB88-vdW": [4.5, 5.9, 6.9], "RPBE": [2.1, 3.9, 5.2], "range": [2.4, 2.0, 1.7], "range_without_RPBE": [0.3, 0.3, 0.3]}}}, "in_rev-vdW-DF2": {"apart": {"Al(CH3CH(CH2)CH3)(CH2CHCH2)*": "Al to 2 Al and 2 Ir; C to 1 Al; C to 1 Ir (×2)", "Al(CH3CH(CH2)CH3)*": "Al to 2 Al and 2 Ir", "CH2CHCH2*": "C to 1 Ir (×3)"}, "along_the_path": {"before": {"eV_against_the_top_on_the_structures_mesh": -0.22, "parting_Al1–C20_Å": 2.21, "bonded": "Al to 2 Al and 2 Ir; C to 1 Ir (×2); C to 1 Al"}, "top": {"eV_against_the_top_on_the_structures_mesh": 0.0, "parting_Al1–C20_Å": 3.0, "bonded": "Al to 2 Al and 2 Ir; C to 1 Ir (×2); C to 1 Al"}, "after": {"eV_against_the_top_on_the_structures_mesh": -0.74, "parting_Al1–C20_Å": 4.24, "bonded": "Al to 2 Al and 2 Ir; C to 1 Ir (×3)"}}, "at_the_top": {"bonds_to_the_slab_Å": {"Al1–Ir(s)": [2.47, 2.48], "Al1–Al(s)": [2.79, 2.87], "C15–Ir(s)": [2.21], "C18–Ir(s)": [2.23], "C20–Al(s)": [2.13]}, "own_bonds_Å": {"Al1–C2": 1.98, "C2–C5": 1.54, "C5–C7": 1.53, "C5–C11": 1.53, "C15–C18": 1.43, "C18–C20": 1.49}, "bader_charge_e": 0.53, "bader_charges_e": {"Al1": 1.95, "C2": -0.68, "C5": 0.09, "C7": 0.02, "C11": 0.02, "C15": -0.14, "C18": -0.1, "C20": -0.53}, "work_function_eV": {"clean": 5.22, "with_it": 4.37}, "d_band_centre_of_the_bonded_atoms_when_clean_eV": -1.69, "largest_move_of_a_slab_atom_Å": 0.15, "wavenumbers_cm-1": "116i 32 46 65 92 104 125 164 174 200 230 255 290 301 345 366 375 437 476 489 520 599 642 789 799 884 902 916 940 946 952 962 992 999 1004 1146 1156 1164 1171 1177 1291 1315 1320 1346 1362 1381 1387 1425 1428 1437 1448 1453 2865 2874 2898 2912 2920 2934 2939 2970 2976 2981 2997 3000 3001 3049", "structure_Å": "Al1 0.00 0.00 1.79; C2 -0.23 0.29 3.73; H3 0.78 0.33 4.19; H4 -0.62 1.32 3.81; C5 -1.14 -0.68 4.51; H6 -1.12 -0.38 5.58; C7 -2.59 -0.59 4.03; H8 -2.97 0.44 4.09; H9 -3.25 -1.24 4.63; H10 -2.67 -0.93 2.98; C11 -0.63 -2.12 4.43; H12 -0.69 -2.48 3.39; H13 0.42 -2.20 4.76; H14 -1.24 -2.80 5.05; C15 3.14 -4.16 2.00; H16 2.83 -5.14 2.37; H17 4.16 -3.89 2.30; C18 2.15 -3.13 1.95; H19 1.14 -3.40 2.28; C20 2.48 -1.68 2.02; H21 1.99 -1.14 2.84; H22 3.57 -1.52 2.14; Al(s) -1.79 1.21 -0.10; Al(s) 1.80 -1.23 0.04; Ir(s) -0.84 -1.25 -0.17; Ir(s) 0.87 1.23 -0.18; Ir(s) 2.63 -3.80 -0.12"}}, "run_times": ["a search for a fragment's poses with the learned potential PET-MAD (86 atoms): 1,490 s on 16 vCPUs (Intel Xeon).", "a search for a step's saddles with the learned potential PET-MAD (86 atoms): 485 s on 16 vCPUs (AMD EPYC).", "rev-vdW-DF2 search for a saddle and its ends in our DFT code, with the learned potential PET-MAD choosing the steps, 3 runs (86 atoms): 185 to 437 s each on 16 vCPUs (AMD EPYC).", "rev-vdW-DF2 relaxation of a slab in our DFT code (64 atoms): 18 s on 16 vCPUs (AMD EPYC).", "rev-vdW-DF2 single point on a slab in our DFT code, with a search for lower electronic states, 3 runs (64 to 86 atoms): 29 to 277 s each on 16 vCPUs (AMD EPYC).", "r²SCAN+rVV10 single point on a slab in our DFT code, with a search for lower electronic states, 2 runs (64 to 86 atoms): 106 to 153 s each on 16 vCPUs (AMD EPYC).", "optB88-vdW single point on a slab in our DFT code, with a search for lower electronic states, 2 runs (64 to 86 atoms): 46 to 58 s each on 16 vCPUs (AMD EPYC).", "RPBE single point on a slab in our DFT code, with a search for lower electronic states, 2 runs (64 to 86 atoms): 30 to 41 s each on 16 vCPUs (AMD EPYC).", "searches for saddles and their ends with a learned potential, and not DFT (86 atoms): 8 s on one shared H100.", "rev-vdW-DF2 force constants of an adsorbate by finite differences in our DFT code, 4 runs (86 atoms): 363 to 911 s each on 16 vCPUs (AMD EPYC, Intel Xeon)."]}